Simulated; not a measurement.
{"formula": "Ca2AuP", "space_group": "P2_1/m", "property": "relaxed structure and formation energy", "method": {"name": "r²SCAN", "program": "dft", "known_error": "On compounds other than oxides and halides in our tests, it missed measured formation enthalpies by 0.06 eV per atom and volumes by 1.6% on average. Its competing phases and elements may have used any of our builds. Put on one zero, their energies agreed within 0.13 meV per atom in nine of ten, but about one magnetic run in fifty ended in another state."}, "notes": ["A learned potential took the relaxation's first steps, and DFT finished it. No distortion of lower symmetry was looked for, except any that an order of spins or orbitals brings, so the crystal may be unstable against one.", "The values with spin–orbit coupling rest on a further run, with no atom moved. All the others leave it out.", "The hull is built from a list of measured and predicted phases of these elements, in the same method. Most of those were relaxed by a learned potential and then loosely by DFT, which in a few left the potential's cell as it was.", "In our tests the cohesive energies of 22 transition metals missed by 0.4 eV per atom on average, and a compound carries its elements' errors in proportion.", "A label such as Ca1 counts that element's sites, in the structure's order.", "The formation energy is relative to fcc Ca, fcc Au and black P (measured enthalpies usually start from red P or else from white P, which lies higher)."], "values": {"formation_energy_eV_per_atom": -1.104, "energy_above_hull_meV_per_atom": 21, "cohesive_energy_eV_per_atom": 3.85, "band_gap_eV": 0.79, "gap_is_direct": false, "least_direct_gap_eV": 1.13, "density_g_per_cm3": 5.41, "volume_Å3_per_atom": 23.63, "magnetic_order": "none", "formation_energy_with_spin_orbit_eV_per_atom": -1.096, "band_gap_with_spin_orbit_eV": 0.76, "least_direct_gap_with_spin_orbit_eV": 1.1, "dimensions_of_bonding": 3, "is_polar": false, "nearest_neighbours_Å": {"Au–P": 2.94, "Ca–P": 2.98}, "neighbours": {"Ca1": "4 P (2 at 2.98, 1 at 3.00 and 1 at 3.19 Å) and 3 Au (2 at 2.99 and 1 at 3.16 Å) [CaP₄, with angles of 95, 101, 104 and 142°]", "Ca2": "3 P (2 at 2.99 and 1 at 3.12 Å) and 4 Au (2 at 3.00, 1 at 3.05 and 1 at 3.16 Å)", "Au": "2 P at 2.94 Å and 7 Ca at 2.99 to 3.16 Å", "P": "2 Au at 2.94 Å and 7 Ca at 2.98 to 3.19 Å"}, "shortest_distances_of_other_pairs_Å": {"Ca–Ca": 3.68}, "lowest_mixture_of_other_formulas": [{"formula": "Ca3Au5", "space_group": "P-62m", "share_of_atoms": 0.364, "formation_energy_eV_per_atom": -0.8, "structure_is_from": "Alexandria"}, {"formula": "Ca4P3", "space_group": "Pbam", "share_of_atoms": 0.318, "formation_energy_eV_per_atom": -1.341, "structure_is_by_analogy": true}, {"formula": "Ca8AuP5", "space_group": "I-4", "share_of_atoms": 0.318, "formation_energy_eV_per_atom": -1.28, "structure_is_by_analogy": true}], "energy_above_that_mixture_meV_per_atom": 21}, "structure": {"cell": {"a": 5.859, "b": 4.402, "c": 7.793, "beta": 109.87}, "sites": [["Ca", "2e", 0.2194, 0.25, 0.4315], ["Ca", "2e", 0.2323, 0.25, 0.9322], ["Au", "2e", 0.6787, 0.25, 0.7912], ["P", "2e", 0.6748, 0.25, 0.2944]], "relaxed_in": "r²SCAN", "before_relaxation": {"source": "a calculated one from the Alexandria database", "space_group": "P2_1/m", "cell": {"a": 5.886, "b": 4.436, "c": 7.822, "beta": 110.02}, "sites": [["Ca", "2e", 0.2188, 0.25, 0.4328], ["Ca", "2e", 0.2332, 0.25, 0.9306], ["Au", "2e", 0.6793, 0.25, 0.7911], ["P", "2e", 0.6754, 0.25, 0.2946]]}}, "notes_on_the_results": {"notes": ["Through its 4 P, Ca1 shares edges with 5 Ca, and corners with 14 Ca (Ca–P–Ca 77 to 159°). Through its 3 P, Ca2 shares edges with 3 Ca, and corners with 12 Ca (Ca–P–Ca 77 to 159°). That count leaves out Au.", "Learned potentials relaxed some other structures of this formula and put them higher, and DFT didn't calculate them. The nearest is in space group Fm-3m, and is estimated to lie about 60 meV per atom higher.", "The relaxed crystal is itself among the listed phases, one from Alexandria.", "No moments survive from a start with parallel spins.", "The band gap is indirect, from a point near k = (0.43, 0.01, 0.26) to a point near k = (0.13, 0, 0.43). The least direct gap lies at a point near k = (0.13, 0, 0.43). Here k is in the reciprocal axes of the conventional cell.", "At its size, the gap in r²SCAN is typically 20 to 40% too narrow, by our tests, and can be under half the real one."]}, "run_times": {"relaxation_and_ground_state": ["The learned potential PET-MAD, first guess at the structure, which DFT may not use (8 atoms): 11 s on 4 vCPUs (AMD EPYC).", "r²SCAN single point, 3 runs (8 atoms): from 8 s (72 k-points) to 14 s (210 k-points) on 4 vCPUs (AMD EPYC), summing to 33 s.", "r²SCAN relaxation (8 atoms, 54 k-points, 6 steps): 14 s on 4 vCPUs (AMD EPYC).", "r²SCAN single point with band energies (8 atoms, 120 k-points, bands at 200 k-points): 9 s on 16 vCPUs (AMD EPYC).", "r²SCAN single point with band energies, 2 runs (8 atoms, 120 k-points): 11 s (bands at 25 k-points) and 14 s (bands at 33 k-points) on 4 vCPUs (AMD EPYC).", "r²SCAN+SOC single point with band energies (8 atoms, 72 k-points, bands at 15 k-points): 12 s on 16 vCPUs (AMD EPYC).", "Together these used 11 vCPU-minutes."]}}